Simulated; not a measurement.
{"formula": "Mg4Co2In5", "space_group": "P2/m", "property": "electric field gradients and quadrupole couplings", "method": {"name": "r²SCAN", "program": "dft", "known_error": "In our tests on 74 crystals, none a known magnet or with a U, 83 quadrupole couplings lay typically 10% from the measured ones, but small ones can be far off, and in four salts with nearly degenerate d orbitals Fe's Mössbauer splittings were mostly 1.6 to 3 times too large."}, "notes": ["The gradients are for atoms at rest. Vzz is the tensor's principal value of largest size. A coupling is the size of eQVzz/h, for the isotope's tabulated quadrupole moment Q (Stone, IAEA, INDC(NDS)-0833, 2021). A site's number counts its element's sites in the structure's order.", "Spin–orbit coupling is left out, which can move the gradients at and beside In. In our tests it moved some heavy elements' by next to nothing, and Bi's in Bi₂Se₃ by over half.", "The gradients are those of the magnetic state, whose order, uneven filling of the orbitals or slight distortion can give a site a gradient or an asymmetry that the structure's symmetry forbids. Where it makes a site's atoms differ, the largest is given. An NQR line leaves out the hyperfine field of that order, which would split it.", "The remaining notes are on the crystal's structure and ground state.", "r²SCAN puts the magnetic metals Cr, Fe and Co too low in energy beside many of their compounds, so one that has been made can seem unstable, most of all where that element is among its competing phases.", "r²SCAN can give a metal moments that are too large, or that the real one lacks, and can choose the wrong order."], "caution": "Some of these results are doubtful; see the notes after them.", "structure": {"cell": {"a": 7.547, "b": 3.205, "c": 9.232, "beta": 94.18}, "sites": [["Mg", "2m", 0.2816, 0, 0.5658], ["Mg", "2m", 0.3126, 0, 0.1542], ["Co", "2n", 0.4376, 0.5, 0.3833], ["In", "1b", 0, 0.5, 0], ["In", "2n", 0.0567, 0.5, 0.333], ["In", "2n", 0.3498, 0.5, 0.8513]], "relaxed_in": "r²SCAN", "starting_structure": "a calculated one from the Alexandria database"}, "values": {"sites": {"Mg1": {"Vzz_1e21_V_per_m2": 1.02, "asymmetry": 0.54, "isotope": "25Mg", "quadrupole_coupling_size_MHz": 4.89, "highest_NQR_line_MHz": 1.4}, "Mg2": {"Vzz_1e21_V_per_m2": 0.82, "asymmetry": 0.18, "isotope": "25Mg", "quadrupole_coupling_size_MHz": 3.96, "highest_NQR_line_MHz": 1.18}, "Co": {"Vzz_1e21_V_per_m2": -2.33, "asymmetry": 0.37, "isotope": "59Co", "quadrupole_coupling_size_MHz": 23.7, "highest_NQR_line_MHz": 5.0}, "In1": {"Vzz_1e21_V_per_m2": -4.62, "asymmetry": 0.18, "Vzz_axis": "at 70° to its shortest bond (to In)", "isotope": "115In", "quadrupole_coupling_size_MHz": 86.3, "highest_NQR_line_MHz": 14.3}, "In2": {"Vzz_1e21_V_per_m2": -7.9, "asymmetry": 0.08, "Vzz_axis": "along a (towards a neighbouring Co)", "isotope": "115In", "quadrupole_coupling_size_MHz": 148, "highest_NQR_line_MHz": 24.6}, "In3": {"Vzz_1e21_V_per_m2": -11.5, "asymmetry": 0.06, "Vzz_axis": "towards a neighbouring Co", "isotope": "115In", "quadrupole_coupling_size_MHz": 215, "highest_NQR_line_MHz": 35.8}}}, "ground_state": {"method": "r²SCAN", "program": "dft", "energy_above_hull_meV_per_atom": 98, "magnetic_order": "antiferromagnetic"}, "notes_on_the_results": {"notes": ["At In1, a coarser mesh of k-points changes the gradient by 8%.", "By Löwdin's projections, In1's p orbital along the axis of Vzz holds 0.90 electrons, and the two across it 0.70 each on average; In2's p orbital along the axis of Vzz holds 1.00 electrons, and the two across it 0.77 each on average; In3's p orbital along the axis of Vzz holds 0.99 electrons, and the two across it 0.78 each on average. These counts move charge from anions to cations, so they compare only between sites with like neighbours, and to about 0.03 electron. In our tests such counts followed large changes of a gradient, but not always those of about 10%.", "At Mg1, Mg2 and Co, a coarser mesh of k-points may change the gradient by up to a quarter, or by 0.04 × 10²¹ V/m² where it is small."]}, "run_times": {"this_property": ["r²SCAN single point with electric field gradients, 2 runs (22 atoms, spin-polarised): 1.9 min (192 k-points) and 5.1 min (448 k-points) on 16 vCPUs (Intel Xeon).", "r²SCAN single point (22 atoms, 200 k-points, spin-polarised): 3.2 min on 16 vCPUs (Intel Xeon).", "Together these used 2.7 vCPU-hours."]}}